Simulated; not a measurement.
{"formula": "V3WCr4", "space_group": "P4/mmm", "property": "Bader charges", "method": {"name": "r²SCAN, with Bader's analysis of the density", "program": "our DFT code", "known_error": "In our tests on over 100 crystals, our DFT code's and VASP's mean charges of an element differed by 0.01 e in the median, and by about 0.3 e at most, in perchlorates, where our DFT code's match a calculation with all the electrons."}, "notes": ["Sites are numbered by element in the order of the structure's list, and are given only where an element's atoms differ by 0.05 e or more.", "A Bader charge is not an oxidation state: in a salt it's usually smaller, and in an alloy it also counts how the atoms share the space.", "Our own script averages the atoms' charges, and gives any maximum of the density on a bond between two like atoms of a non-metal or metalloid to those atoms.", "Electrons between the atoms, as in an electride, count as an atom's unless the density has a maximum there.", "The values leave out spin–orbit coupling.", "The remaining notes are on the crystal's structure and ground state.", "r²SCAN puts the magnetic metals Cr, Fe and Co too low in energy beside many of their compounds, so one that has been made can seem unstable, most of all where that element is among its competing phases.", "r²SCAN can give a metal moments that are too large, or that the real one lacks, and can choose the wrong order."], "values": {"mean_charges_e": {"V": 0.49, "W": -0.41, "Cr": -0.27}, "charges_of_unlike_sites_e": {"V1": 0.45, "V2": 0.52, "Cr1": -0.43, "Cr2": -0.1}, "mean_basin_volumes_Å3": {"V": 11.3, "W": 16.8, "Cr": 13.1}}, "structure": {"cell": {"a": 2.956, "c": 11.799}, "sites": [["V", "1a", 0, 0, 0], ["V", "2g", 0, 0, 0.2484], ["W", "1b", 0, 0, 0.5], ["Cr", "2h", 0.5, 0.5, 0.1243], ["Cr", "2h", 0.5, 0.5, 0.3709]], "relaxed_in": "r²SCAN", "starting_structure": "a calculated one from the Alexandria database"}, "ground_state": {"method": "r²SCAN", "program": "our DFT code", "energy_above_hull_meV_per_atom": 70, "magnetic_order": "antiferromagnetic"}, "run_times": {"this_property": ["Our DFT code, r²SCAN single point with Bader charges (16 atoms, 576 k-points, spin-polarised): 1.7 min on 16 vCPUs (Intel Xeon)."]}}